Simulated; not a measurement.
{"step": "BHCl2* → BCl2* + H*", "face": "Ni(111)", "about": "Part of a network of reactions for the thermal atomic layer deposition of Ni on itself. The slab was cut from the crystal at rev-vdW-DF2's lattice (a = 3.497 Å), and is 6.1 Å thick, with its lowest 50% of atoms held. It's a magnet in rev-vdW-DF2, with up to 0.7 μB on an atom, and the learned potentials that proposed its structures take no spin. In rev-vdW-DF2's tests of this slab with Cl, CO and an adatom, a finer k-mesh than the energies' moved an energy of adsorption by up to 0.01 eV (0.8%), a wider cell (where the site was the same) by 0.007 eV (0.4%), and more held layers by 0.01 eV (0.6%), where the percentages are of those energies' mean size. r²SCAN+rVV10 makes the clean slab a stronger magnet than rev-vdW-DF2 does (0.81 μB an atom against 0.65), and can stand apart on it: counted from CH₄ and H₂, it puts a C atom 0.48 eV higher, against at most 0.13 on the pure metals without spin.", "method": "Plane-wave PAW DFT in our DFT code. rev-vdW-DF2 made the structures and vibrations, from starts that learned potentials proposed, and r²SCAN+rVV10, optB88-vdW and RPBE are single points on those structures. optB88-vdW is close kin to rev-vdW-DF2, so their agreement shows little, and RPBE has no dispersion, so it binds large fragments too weakly. A star marks what is adsorbed. Each fragment is alone in its cell on a clean face, where a film that grows is crowded and rough. Energies are electronic, with no zero-point energy unless they say so. The slab is Ni64, with its lowest 32 atoms held, in a cell of 0.85 nm² by 22.5 Å, with a dipole correction. Its k-mesh is 2×2 shifted for structures and 3×3 shifted for energies, which are extrapolated from a Gaussian smearing of 0.2 eV. Each energy had a search for lower electronic states. rev-vdW-DF2's also tested for a magnet, and the other methods have spin only where it found one. Wavenumbers are with the slab held still, so by the reduced mass the stretch of a bond to one of its atoms is too low, by up to about half where that atom is much the lighter. Reactants and products are each at their lowest found, and apart, from runs that aren't among those timed here. Free molecules and solids were relaxed in rev-vdW-DF2 too, in cells and meshes of their own, and each method has one cutoff for them and the slab. Atoms count as bonded within 1.22 times the sum of their covalent radii plus 0.1 Å, and hollows of different stacking aren't told apart.", "search": "The learned potential PET-MAD began 18 scans and 40 guesses with the bonds half made, and refined the lowest, which it also tried at 24 other places. Another learned potential climbed from 32 copies of the lowest tops. DFT tried 4 of the lowest paths, and a lower one may exist. Moves between sites and conformers are taken to be faster than the step. One calculator jumped between all these structures, which is the likely cause of any warning on its trajectory's energy.", "known_errors": ["Against 15 barriers of small molecules on Ru, Rh, Ir and NiAl, derived from measurements (three are those of functionals that match molecular beams, one of them RPBE), the mean absolute error was 0.41 eV (46% of the mean size) in rev-vdW-DF2, 0.50 (55%) in r²SCAN+rVV10, 0.35 (39%) in optB88-vdW and 0.16 (18%) in RPBE. On average rev-vdW-DF2 put the 7 from the gas 0.56 eV (77%) too low, the 5 splittings on the surface 0.29 eV (31%) too low and the 3 recombinations 0.28 eV (22%) too high. In rev-vdW-DF2, 29 differences between them of over 0.2 eV (0.87 on average) were 58% off, and 86% had the right sign. So rev-vdW-DF2 missed our pass mark (0.2 eV and 25%, with differences under 50% off and 85% right in sign). RPBE met it. Trends between faces are barely tested. No measured case had a halogen, a precursor or a large ligand, or was on Mo or a silicide.", "A random 162 steps were searched again on PET-MAD alone, about three times as hard and from another seed. In rev-vdW-DF2 its top was over 0.1 eV lower (about 14% of a typical barrier) in 24, and that much higher in 11. Only 10 of the lower ones were converged saddles that lead to the products, and those were at most 0.5 eV lower.", "As a test of the program alone, VASP made r²SCAN+rVV10 single points on the same structures for 1099 steps of smaller fragments without spin. Its barriers differed from our DFT code's by a mean 0.004 eV (0.6% of their mean size), and by at most 0.03."], "outcome": "The top is a saddle that was converged on DFT's forces, with a negative curvature along its mode. DFT relaxations from its two sides gave the structures before and after it. Those could stop at 0.05 eV/Å, so either may be a shelf and no true minimum.", "top_above_the_reactants_eV": {"rev-vdW-DF2": 0.23, "r²SCAN+rVV10": 0.31, "optB88-vdW": 0.23, "RPBE": 0.2, "range": "0.11 eV, 45% of their mean size (0.08 eV without RPBE)"}, "top_above_the_free_molecule_eV": {"rev-vdW-DF2": -1.29, "r²SCAN+rVV10": -1.61, "optB88-vdW": -1.2, "RPBE": -0.24, "range": "1.37 eV, 126% of their mean size (0.41 eV without RPBE)", "signs": "agree"}, "reaction_energy_eV": {"rev-vdW-DF2": -0.12, "r²SCAN+rVV10": 0.04, "optB88-vdW": -0.13, "RPBE": -0.13, "range": "0.17 eV, 162% of their mean size (0.17 eV without RPBE)", "signs": "differ"}, "rates": {"about": "By transition-state theory, at kT/h over the highest in free energy of the top and the two sides, with no tunnelling, diffusion or count of equivalent paths. Where two fragments meet, a constant is per site, and is to be multiplied by both coverages. The adsorbate's atoms vibrate harmonically on a rigid slab, with imaginary modes and those under 50 cm⁻¹ raised to that, which understates the entropy of what is loosely bound.", "°C": [200, 300, 400], "forward": {"rev-vdW-DF2_zero_point_change_to_the_top_eV": -0.1, "rev-vdW-DF2_prefactor_over_the_top_at_300_°C_per_s": "3.4e+13", "log10_rate_constant_per_s": {"rev-vdW-DF2": [12.0, 12.4, 12.6], "r²SCAN+rVV10": [11.2, 11.7, 12.0], "optB88-vdW": [12.0, 12.4, 12.6], "RPBE": [12.3, 12.6, 12.8], "range": [1.1, 0.9, 0.8], "range_without_RPBE": [0.8, 0.7, 0.6]}}, "backward": {"rev-vdW-DF2_zero_point_change_to_the_top_eV": -0.03, "rev-vdW-DF2_prefactor_over_the_top_at_300_°C_per_s": "7.3e+12", "log10_rate_constant_per_s": {"rev-vdW-DF2": [9.4, 10.1, 10.5], "r²SCAN+rVV10": [10.3, 10.8, 11.1], "optB88-vdW": [9.3, 10.0, 10.4], "RPBE": [9.5, 10.2, 10.6], "range": [1.0, 0.8, 0.7], "range_without_RPBE": [1.0, 0.8, 0.7]}}, "from_the_gas": {"about": "Of an ideal gas that is trapped at every collision, and then either leaves or takes this step, on 15 sites a nm².", "collisions_per_site_and_s_at_10_Pa": [8900.0, 8100.0, 7400.0], "log10_chance_per_collision": {"rev-vdW-DF2": [0.0, 0.0, 0.0], "r²SCAN+rVV10": [0.0, 0.0, 0.0], "optB88-vdW": [0.0, 0.0, 0.0], "RPBE": [-0.5, -0.8, -1.0], "range": [0.5, 0.8, 1.0], "range_without_RPBE": [0.0, 0.0, 0.0]}}}, "in_rev-vdW-DF2": {"apart": {"BHCl2*": "Cl to 1 Ni (×2); B to 3 Ni; H to 1 Ni", "BCl2*": "Cl to 1 Ni (×2); B to 2 Ni", "H*": "H to 3 Ni"}, "along_the_path": {"before": {"eV_against_the_top_on_the_structures_mesh": -0.11, "parting_B2–H3_Å": 1.34, "bonded": "Cl to 1 Ni (×2); B to 2 Ni; H to 1 Ni"}, "top": {"eV_against_the_top_on_the_structures_mesh": 0.0, "parting_B2–H3_Å": 1.75, "bonded": "Cl to 1 Ni (×2); B to 2 Ni; H to 1 Ni"}, "after": {"eV_against_the_top_on_the_structures_mesh": -0.36, "parting_B2–H3_Å": 2.71, "bonded": "Cl to 1 Ni (×2); B to 2 Ni; H to 3 Ni"}}, "at_the_top": {"bonds_to_the_slab_Å": {"Cl1–Ni(s)": [2.52], "B2–Ni(s)": [1.94, 2.06], "H3–Ni(s)": [1.5], "Cl4–Ni(s)": [2.5]}, "own_bonds_Å": {"Cl1–B2": 1.85, "B2–Cl4": 1.85}, "bader_charge_e": -0.3, "bader_charges_e": {"Cl1": -0.61, "B2": 1.05, "H3": -0.14, "Cl4": -0.61}, "work_function_eV": {"clean": 5.33, "with_it": 5.22}, "d_band_centre_of_the_bonded_atoms_when_clean_eV": -1.46, "moment_of_the_cell_μB": {"clean": 41.45, "with_it": 40.6}, "largest_move_of_a_slab_atom_Å": 0.11, "wavenumbers_cm-1": "633i 39 61 82 94 152 288 363 433 631 665 1839", "structure_Å": "Cl1 0.00 0.00 2.54; B2 1.21 -1.00 1.57; H3 0.35 -2.50 1.38; Cl4 2.70 -1.55 2.53; Ni(s) -0.58 0.22 0.09; Ni(s) 0.65 -1.99 0.00; Ni(s) 1.90 0.18 0.02; Ni(s) 3.17 -1.95 0.10"}}, "notes": ["No barrier was sought between the gas and its adsorbed state."], "run_times": ["a search for a fragment's poses with the learned potential PET-MAD (68 atoms): 793 s on 16 vCPUs (Intel Xeon).", "a search for a step's saddles with the learned potential PET-MAD (68 atoms): 546 s on 16 vCPUs (Intel Xeon).", "rev-vdW-DF2 search for a saddle and its ends in our DFT code, with the learned potential PET-MAD choosing the steps, 2 runs (68 atoms): 552 to 869 s each on 16 vCPUs (AMD EPYC, Intel Xeon).", "rev-vdW-DF2 relaxation of a slab in our DFT code (64 atoms): 78 s on 16 vCPUs (AMD EPYC).", "rev-vdW-DF2 single point on a slab in our DFT code, with a search for lower electronic states, 3 runs (64 to 68 atoms): 145 to 315 s each on 16 vCPUs (AMD EPYC, Intel Xeon).", "r²SCAN+rVV10 single point on a slab in our DFT code, with a search for lower electronic states, 2 runs (64 to 68 atoms): 386 to 550 s each on 16 vCPUs (AMD EPYC, Intel Xeon).", "optB88-vdW single point on a slab in our DFT code, with a search for lower electronic states, 2 runs (64 to 68 atoms): 158 to 163 s each on 16 vCPUs (AMD EPYC).", "RPBE single point on a slab in our DFT code, with a search for lower electronic states, 2 runs (64 to 68 atoms): 115 to 316 s each on 16 vCPUs (AMD EPYC, Intel Xeon).", "searches for saddles and their ends with a learned potential, and not DFT (68 atoms): 5 s on one shared H100.", "rev-vdW-DF2 force constants of an adsorbate by finite differences in our DFT code (68 atoms): 428 s on 16 vCPUs (AMD EPYC)."]}